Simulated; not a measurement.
{"formula": "La2PdIn3", "space_group": "Pmm2", "property": "plasma frequency and Fermi velocity", "method": {"name": "r²SCAN", "program": "The DFT code and BoltzTraP2 26.3.1", "known_error": "In our tests on 28 metals, its plasma frequencies missed the measured ones by 13% in the median and were mostly too high, most of all in the magnets Fe and FeSn, at 1.7 and 2.6 times the measured."}, "notes": ["BoltzTraP2 interpolated the bands from 1440 irreducible k-points. The sums over the Fermi surface are at 300 K, without spin–orbit coupling. The plasma frequency is Drude's, unscreened. All electrons are taken to have one mean free path λ, which isn't calculated. Correlations that make electrons heavier are left out."], "values": {"plasma_frequency_eV": 3.43, "rms_fermi_velocity_1e5_m_per_s": 4.68, "resistivity_times_mean_free_path_1e-16_ohm_m2": 20.8, "lowest_plasma_frequency_eV": 1.89, "highest_plasma_frequency_eV": 4.96, "resistivity_times_mean_free_path_along_best_axis_1e-16_ohm_m2": 10.1, "resistivity_times_mean_free_path_along_worst_axis_1e-16_ohm_m2": 65.3}, "structure": {"cell": {"a": 3.931, "b": 4.866, "c": 8.479}, "sites": [["La", "1a", 0, 0, 0], ["La", "1b", 0, 0.5, 0.4556], ["Pd", "1c", 0.5, 0, 0.3034], ["In", "1c", 0.5, 0, 0.6284], ["In", "1d", 0.5, 0.5, 0.1467], ["In", "1d", 0.5, 0.5, 0.8079]], "relaxed_in": "r²SCAN", "starting_structure": "a calculated one from the Alexandria database"}, "ground_state": {"method": "r²SCAN", "program": "dft", "energy_above_hull_meV_per_atom": 41, "magnetic_order": "none"}, "notes_on_the_results": {"notes": ["The plasma frequency is 4.96 eV along a, 2.66 along b and 1.89 along c, with a root mean square of 3.43. On their own k-mesh, these sums have 0.56 states per eV and atom at the Fermi level.", "The resistivity times λ is 10.1 × 10⁻¹⁶ Ω m² along a, 33.2 along b and 65.3 along c, with a harmonic mean of 20.8."]}, "run_times": {"this_property": ["r²SCAN single point with band energies (6 atoms, 280 k-points, bands at 92 k-points): 22 s on 4 vCPUs (AMD EPYC).", "r²SCAN single point with band energies, 6 runs (6 atoms, 280 k-points): from 14 s (bands at 224 k-points) to 29 s (bands at 1,440 k-points) on 16 vCPUs (AMD EPYC), summing to 1.9 min.", "BoltzTraP2, band interpolation and Boltzmann transport, 4 runs (6 atoms, 5 bands): from 4 s (92 irreducible k-points) to 15 s (1,440 irreducible k-points) on 4 vCPUs (AMD EPYC), summing to 27 s.", "Together these used 33 vCPU-minutes."]}}